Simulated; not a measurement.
{"formula": "KTlMn2Br6", "space_group": "C2/c", "property": "relaxed structure and formation energy", "method": {"name": "r²SCAN+U+rVV10 (U = 1.7 eV on Mn)", "program": "our DFT code", "known_error": "On oxides and halides with a U in our tests, it missed measured formation enthalpies by 0.03 eV per atom and volumes by 2% on average. Its competing phases and elements may have used any of our builds. Put on one zero, their energies agreed within 0.13 meV per atom in nine of ten, but about one magnetic run in fifty ended in another state."}, "notes": ["A learned potential took the relaxation's first steps, and DFT finished it. No distortion of lower symmetry was looked for, except any that an order of spins or orbitals brings, so the crystal may be unstable against one.", "The values with spin–orbit coupling rest on a further run, with no atom moved and the spins started along c. All the others leave it out. In our tests on six compounds, our DFT code and VASP differed by 0.01 eV per atom on average in the coupling's effect on the formation energy.", "The hull is built from a list of measured and predicted phases of these elements, in the same method. Most of those were relaxed by a learned potential and then loosely by DFT, which in a few left the potential's cell as it was.", "The energies of the metals with a U, and of O₂, F₂ and Cl₂, each have a shift that is fitted to measured formation enthalpies.", "A label such as Br1 counts that element's sites, in the structure's order.", "The formation energy is relative to bcc K, hcp Tl, Mn's fitted energy and solid Br₂.", "Our list of phases has no other structure of this formula, so none was compared.", "Its gap is called direct or indirect in the zone of the magnetic cell, which is twice as large as the crystal's primitive cell and folds its bands.", "In our tests on five chlorides and bromides, the gap in r²SCAN with a U was up to 1.5 eV too narrow.", "With spin–orbit coupling a gap in r²SCAN+U+rVV10 is usually too narrow, so it needn't be nearer the real one than the gap without.", "r²SCAN+U+rVV10 can choose the wrong magnetic order, or give one to a crystal that really has none."], "caution": "Some of these results are doubtful; see the notes after them.", "structure": {"cell": {"a": 14.953, "b": 11.758, "c": 7.732, "beta": 104.34}, "sites": [["K", "4e", 0, 0.1736, 0.25], ["Tl", "4e", 0, 0.5445, 0.25], ["Mn", "8f", 0.2024, 0.1095, 0.7347], ["Br", "8f", 0.1338, 0.3608, 0.1122], ["Br", "8f", 0.1374, 0.2923, 0.6014], ["Br", "8f", 0.1299, 0.0365, -0.0121]], "relaxed_in": "r²SCAN+U+rVV10 (U = 1.7 eV on Mn)", "before_relaxation": {"source": "a calculated one from the Alexandria database", "space_group": "C2/c", "cell": {"a": 14.683, "b": 14.01, "c": 7.62, "beta": 101.5}, "sites": [["K", "4e", 0, 0.1996, 0.25], ["Tl", "4e", 0, 0.5992, 0.25], ["Mn", "8f", 0.2076, 0.0866, 0.7756], ["Br", "8f", 0.1211, 0.4035, 0.1685], ["Br", "8f", 0.1361, 0.2348, 0.6423], ["Br", "8f", 0.1445, 0.0518, 0.0622]]}}, "values": {"formation_energy_eV_per_atom": -1.274, "energy_above_hull_meV_per_atom": 91, "band_gap_eV": 3.53, "gap_is_direct": false, "least_direct_gap_eV": 3.54, "density_g_per_cm3": 4.2, "volume_Å3_per_atom": 32.93, "magnetic_order": "antiferromagnetic", "kind_of_order_is_decided_in_this_method": true, "net_moment_μB_per_formula_unit": 0.0, "formation_energy_with_spin_orbit_eV_per_atom": -1.254, "band_gap_with_spin_orbit_eV": 3.36, "dimensions_of_bonding": 3, "is_polar": false, "nearest_neighbours_Å": {"Mn–Br": 2.47, "Tl–Br": 3.21, "K–Br": 3.28}, "neighbours": {"K": "8 Br at 3.28 to 3.53 Å", "Tl": "6 Br (2 at 3.21, 2 at 3.22 and 2 at 3.30 Å)", "Mn": "4 Br at 2.47 to 2.61 Å [MnBr₄ tetrahedron, angles 99 to 129°]", "Br1": "1 Mn at 2.47 Å, 2 Tl at 3.21 and 3.30 Å and 1 K at 3.32 Å", "Br2": "1 Mn at 2.48 Å, 1 Tl at 3.22 Å and 1 K at 3.28 Å", "Br3": "2 Mn at 2.60 and 2.61 Å (126° apart) and 2 K at 3.39 and 3.53 Å"}, "lowest_mixture_of_other_formulas": [{"formula": "KMnBr3", "space_group": "Pnma", "share_of_atoms": 0.5, "formation_energy_eV_per_atom": -1.572, "structure_is_from": "the Materials Project"}, {"formula": "TlMnBr3", "space_group": "Pnma", "share_of_atoms": 0.5, "formation_energy_eV_per_atom": -1.159, "structure_is_by_analogy": true}], "energy_above_that_mixture_meV_per_atom": 91}, "notes_on_the_results": {"notes": ["The crystal's relaxation moved far from the starting structure.", "Through its 6 Br, Tl shares edges with 2 Tl, and corners with 6 Mn. Through its 4 Br, Mn shares corners with 3 Tl and 2 Mn (Mn–Br–Mn 126°). That count leaves out K.", "Occupations of the d shells' natural orbitals, out of 1 for each spin, with U = 1.7 eV on Mn: Mn, majority 1.00 × 4, 0.99 and minority 0.09, 0.07, 0.06, 0.04, 0.03.", "Its band edges weren't searched for again with spin–orbit coupling, so its gap with that may be too wide."]}, "run_times": {"relaxation_and_ground_state": ["The learned potential PET-OMat, first guess at the structure, which DFT may not use (20 atoms): 6 s on 4 vCPUs (AMD EPYC).", "Our DFT code, r²SCAN+U+rVV10 single point, 17 runs (spin-polarised): from 8 s (20 atoms, 18 k-points, light settings) to 35 s (20 atoms, 40 k-points, light settings) on 16 vCPUs (Intel Xeon), summing to 4.3 min.", "Our DFT code, r²SCAN+U+rVV10 relaxation, 5 runs (spin-polarised): from 15 s (20 atoms, 18 k-points, 2 steps) to 80 s (20 atoms, 12 k-points, 12 steps) on 16 vCPUs (Intel Xeon), summing to 3.4 min.", "Our DFT code, r²SCAN+U+rVV10 single point with band energies, 4 runs (40 atoms, spin-polarised): from 32 s (6 k-points, bands at 14 k-points) to 90 s (32 k-points, bands at 57 k-points) on 16 vCPUs (Intel Xeon), summing to 4.4 min.", "Our DFT code, r²SCAN+U+rVV10+SOC single point with band energies (40 atoms, 6 k-points, bands at 14 k-points): 3.0 min on 16 vCPUs (Intel Xeon).", "Together these used 4.0 vCPU-hours."]}}